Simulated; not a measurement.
{"subject": "A step of wet etching: the Si–Cl bond of Si(OH)₃–Cl, attacked in water by H₃O⁺ (hydrolysis), with 3 further water molecules", "context": "The molecule can be a dissolved product of etching. The etchant is met in acid baths. Clusters and etchants are crossed systematically, so this needn't be a workable etch, and one step's rate isn't a film's etch rate.", "cluster_smiles": "O[Si:1](O)(O)[Cl:2]", "etchant_smiles": "[OH3+:3]", "numbered_atoms": "1 is the centre, 2 leaves it, and 3 or an atom like it attacks. Protons on N, O, S and halogens are free to move, so the names are of the starting forms.", "total_charge": 1, "method": {"search": "A learned potential (OrbMol-v2), with a correction for the solvent that we fitted to DFT, searched at random for the complexes, intermediates and saddles, with protons passing directly or by way of the other molecules. It kept only paths on which the named etchant breaks the named bond, though a water may bind the centre too, and which leave the cluster's other bonds whole. So an attack by another of the molecules, on another bond or on a capping group may be faster. Most of that search ran on a quicker network that we taught to copy the potential, which then refined the lowest. All structures are closed shells, so no path by way of radicals, or of the solid's own electrons and holes, was searched.", "structures_and_vibrations": "B3LYP-D4 in PySCF, in a C-PCM continuum of water with SMD's radii (but at least 2 Å for metals), then converged the lowest candidates, followed each saddle downhill to both its ends by relaxations in short steps, and gave the vibrations, by differences of its forces. Its basis is def2-SVP on H to F, and def2-TZVP on heavier atoms without the main groups' f functions, with diffuse functions on N, chalcogens and halogens. Every structure, vibration and energy here is from DFT or beyond. ", "energies": "Final energies are single points by PySCF, in the def2-TZVPD basis with density fitting, in SMD's continuum of water at 25 °C, with SMD18's radii for Br and I and at least 2 Å for each metal. Elements past Kr have def2's scalar-relativistic core potentials, and there is no other relativity, no spin–orbit coupling and no counterpoise correction. The second continuum is C-PCM, with 1.2 times the van der Waals radii (1.32 Å for H, and at least 2.4 Å for metals) and no surface tensions. The values in a vacuum are on the same structures. There most ions with two or more negative charges don't bind their last electrons, which only the basis holds in. CCSD(T) is a composite estimate of its basis limit in a vacuum, with ωB97M-V's solvation energy added: Hartree–Fock in quadruple zeta, MP2's correlation extrapolated from triple and quadruple zeta (both by PySCF), and Psi4's DLPNO-CCSD(T) less its local MP2 in triple zeta, with its normal cut-offs, but for a tight one on pairs and looser ones on triples. The bases are jun-cc-pV(n+d)Z for H, B to F and Al to Cl, cc-pwCVnZ for the d block, and aug-cc-pwCVnZ less its highest diffuse shell for the heavier p block, with core potentials from Cu on. The d block's outer cores and the heavier p block's d shells are correlated, and other cores are frozen. On 14 small reactions of ours, the local approximation was 0.014 eV (0.6% of their mean size) from canonical CCSD(T) on average, and at most 0.04 eV (3%), and bound every complex a little too weakly.", "charges_and_bond_orders": "Charges, Wiberg's bond orders (both in intrinsic atomic orbitals) and frontier levels are ωB97M-V's in SMD. Atoms are numbered by their lines in that point's own structure, and angles are in degrees.", "free_energies": "A free energy adds to each method's energy the zero-point and thermal terms of a rigid rotor and harmonic oscillator, with Grimme's free-rotor entropy for soft modes, at 1 mol/L. Each state is the lowest arrangement that was found for it, with no symmetry number or entropy of conformers, so values are for one bond. Changes of conformer and of hydrogen bonds, the moves of protons away from an intermediate's centre or within the reactants' and products' complexes, and a metal's uptake of water are all taken to be fast.", "barriers_and_rates": "The barrier is the largest rise in free energy along the path, from the separate reactants, their complex, or any intermediate that is reached before that rise's top. B3LYP-D4, with estimated thermal terms, judges which minima off the path are so reached. But where such a minimum seemed deep enough to raise the barrier, and its way in lay within about 30 kJ/mol of that top, ωB97M-V at 25 °C settles it for all methods. Every method's barrier is along the path that is lowest by ωB97M-V, which needn't be its own lowest. Rates are Eyring's, with no tunnelling or recrossing. The continuum is that of pure water at 25 °C at every temperature, which is a rough stand-in for a hot or concentrated bath, and its own entropy is counted in the energy. Bringing molecules together costs a gas's entropy here, so a barrier from the separate reactants probably grows too fast with temperature, by roughly 15 kJ/mol in 100 K, and these rates give no reliable activation energy."}, "known_errors": "These calculations missed their check against measurements, in every method. On 31 measured rates of molecules in water, ωB97M-V's barriers are 13 kJ/mol (17%) off on average, which is over a hundredfold in rate. It orders 49 of 53 clearly different pairs of molecules' rates rightly, but its differences are about as far off as the measured ones are large. Against 19 etch rates of Si, Ge and their compounds, each taken as one site's barrier, it's 27 kJ/mol (30%) off, and orders only 16 of 21 clear pairs rightly, so it doesn't predict selectivities. Its 22 activation energies are 30 kJ/mol (51%) too low on average. No molecule tested an oxidation, fluoride's attack on Si, or any bond of Si or Ge but Si–O, and nothing tested HfO₂, ZrO₂, a low-k film or any III–V compound but AlN. H₃O⁺ has to stay beside the bond, and one of its own few waters attacks, so its barrier is probably higher than in a bath. Water's own path also runs in such a bath, so a barrier above water's doesn't mean that this etchant slows the step. In our own tests, three new searches in place of the one, with an earlier and less thorough way of following them up, moved 102 barriers by 4 kJ/mol (6%) on average, 13 of them by over 10, and by at most 26. Converging and vibrating the structures again in a triple-zeta basis on every atom moved 21 smaller cases' barriers by 1.2 kJ/mol (1.4%) on average, and by at most 4. The forces leave out the grid's response. Adding it, on a finer grid, moved 34 structures' free energies by 0.3 kJ/mol on average (0.4% of a typical barrier), and by at most 3.", "separate_reactants": {"about": "The zero of every level is the cluster alone at 1 mol/L, and the etchant together with its waters at 1 mol/L, each in the continuum.", "cluster": {"centre": "Si2", "centre's_charge": 1.81, "centre's_neighbours": [{"atoms": "Si2–Cl5", "group": "Cl, which leaves", "length_ang": 2.074, "bond_order": 0.83, "charge": -0.39, "hydrogen_bonds_accepted": 0}, {"atoms": "Si2–O1", "group": "OH", "length_ang": 1.623, "bond_order": 0.76, "charge": -0.91, "hydrogen_bonds_accepted": 0, "angle_from_the_leaving_atom": 110}, {"atoms": "Si2–O3", "group": "OH", "length_ang": 1.623, "bond_order": 0.76, "charge": -0.91, "hydrogen_bonds_accepted": 0, "angle_from_the_leaving_atom": 110}, {"atoms": "Si2–O4", "group": "OH", "length_ang": 1.623, "bond_order": 0.76, "charge": -0.91, "hydrogen_bonds_accepted": 0, "angle_from_the_leaving_atom": 110}], "highest_filled_eV": -11.477, "lowest_empty_eV": 0.549}, "etchant_with_its_waters": {"molecules": "H₃O⁺ + 3 H₂O", "highest_filled_eV": -12.24, "imaginary_modes_counted_as_real_per_cm": ["30i"]}}, "mechanism": "associative: the centre takes a new group, and the bond breaks afterwards", "lowest_path_found": [{"point": "the reactants' complex", "molecules": "SiH₃O₃Cl + H₃O⁺ + 3 H₂O", "energy_without_thermal_terms_by_ωB97M-V_kJ_per_mol": -37.2, "centre": "Si2", "centre's_charge": 1.8, "centre's_neighbours": [{"atoms": "Si2–Cl5", "group": "Cl, which leaves", "length_ang": 2.063, "bond_order": 0.86, "charge": -0.37, "hydrogen_bonds_accepted": 0}, {"atoms": "Si2–O1", "group": "OH", "length_ang": 1.633, "bond_order": 0.73, "charge": -0.88, "hydrogen_bonds_accepted": 1, "angle_from_the_leaving_atom": 110}, {"atoms": "Si2–O3", "group": "OH", "length_ang": 1.608, "bond_order": 0.81, "charge": -0.92, "hydrogen_bonds_accepted": 0, "angle_from_the_leaving_atom": 107}, {"atoms": "Si2–O4", "group": "OH", "length_ang": 1.637, "bond_order": 0.73, "charge": -0.88, "hydrogen_bonds_accepted": 1, "angle_from_the_leaving_atom": 109}]}, {"point": "saddle 1", "what": "Between the two ends of its descents, Si2–O9 forms.", "unstable_mode_per_cm": "166i", "that_mode_mostly_changes": ["Si2–O9"], "free_energy_at_25_C_kJ_per_mol": {"ωB97M-V": 64.6, "PBE0-D3(BJ)": 67.0, "r²SCAN-D4": 63.4, "LC-ωPBE-D3(BJ)": 71.1, "CCSD(T)": 70.1, "ωB97M-V in C-PCM": 69.1}, "energy_without_thermal_terms_by_ωB97M-V_kJ_per_mol": -11.4, "centre": "Si2", "centre's_charge": 1.77, "centre's_neighbours": [{"atoms": "Si2–Cl5", "group": "Cl, which leaves", "length_ang": 2.135, "bond_order": 0.76, "charge": -0.43, "hydrogen_bonds_accepted": 0}, {"atoms": "Si2–O1", "group": "OH", "length_ang": 1.632, "bond_order": 0.78, "charge": -0.9, "hydrogen_bonds_accepted": 0, "angle_from_the_leaving_atom": 97}, {"atoms": "Si2–O3", "group": "OH", "length_ang": 1.648, "bond_order": 0.72, "charge": -0.88, "hydrogen_bonds_accepted": 1, "angle_from_the_leaving_atom": 101}, {"atoms": "Si2–O4", "group": "OH", "length_ang": 1.657, "bond_order": 0.7, "charge": -0.86, "hydrogen_bonds_accepted": 1, "angle_from_the_leaving_atom": 100}, {"atoms": "Si2–O9", "group": "OH₂", "length_ang": 2.287, "bond_order": 0.2, "charge": -0.73, "hydrogen_bonds_accepted": 0, "angle_from_the_leaving_atom": 178}]}, {"point": "intermediate 1", "what": "an adduct", "molecules": "SiH₅O₄Cl + H₃O⁺ + 2 H₂O", "free_energy_at_25_C_kJ_per_mol": {"ωB97M-V": 56.7, "PBE0-D3(BJ)": 59.3, "r²SCAN-D4": 54.5, "LC-ωPBE-D3(BJ)": 63.3, "CCSD(T)": 61.9, "ωB97M-V in C-PCM": 70.5}, "energy_without_thermal_terms_by_ωB97M-V_kJ_per_mol": -27.1, "centre": "Si2", "centre's_charge": 1.79, "centre's_neighbours": [{"atoms": "Si2–Cl5", "group": "Cl, which leaves", "length_ang": 2.308, "bond_order": 0.58, "charge": -0.55, "hydrogen_bonds_accepted": 0}, {"atoms": "Si2–O1", "group": "OH", "length_ang": 1.647, "bond_order": 0.74, "charge": -0.91, "hydrogen_bonds_accepted": 0, "angle_from_the_leaving_atom": 93}, {"atoms": "Si2–O3", "group": "OH", "length_ang": 1.647, "bond_order": 0.74, "charge": -0.91, "hydrogen_bonds_accepted": 0, "angle_from_the_leaving_atom": 93}, {"atoms": "Si2–O4", "group": "OH", "length_ang": 1.677, "bond_order": 0.67, "charge": -0.85, "hydrogen_bonds_accepted": 1, "angle_from_the_leaving_atom": 91}, {"atoms": "Si2–O9", "group": "OH₂", "length_ang": 1.853, "bond_order": 0.41, "charge": -0.69, "hydrogen_bonds_accepted": 0, "angle_from_the_leaving_atom": 180}]}, {"point": "saddle 2", "what": "Between the two ends of its descents, Si2–Cl5 breaks and H21 moves from O9 to O6.", "unstable_mode_per_cm": "387i", "that_mode_mostly_changes": ["O6–H21", "O9–H21"], "free_energy_at_25_C_kJ_per_mol": {"ωB97M-V": 57.4, "PBE0-D3(BJ)": 54.2, "r²SCAN-D4": 48.6, "LC-ωPBE-D3(BJ)": 60.6, "CCSD(T)": 66.7, "ωB97M-V in C-PCM": 64.6}, "energy_without_thermal_terms_by_ωB97M-V_kJ_per_mol": -10.2, "centre": "Si2", "centre's_charge": 1.84, "centre's_neighbours": [{"atoms": "Si2–Cl5", "group": "Cl, which leaves", "length_ang": 2.533, "bond_order": 0.4, "charge": -0.67, "hydrogen_bonds_accepted": 0}, {"atoms": "Si2–O1", "group": "OH", "length_ang": 1.64, "bond_order": 0.75, "charge": -0.91, "hydrogen_bonds_accepted": 0, "angle_from_the_leaving_atom": 87}, {"atoms": "Si2–O3", "group": "OH", "length_ang": 1.641, "bond_order": 0.76, "charge": -0.91, "hydrogen_bonds_accepted": 0, "angle_from_the_leaving_atom": 87}, {"atoms": "Si2–O4", "group": "OH", "length_ang": 1.671, "bond_order": 0.67, "charge": -0.84, "hydrogen_bonds_accepted": 1, "angle_from_the_leaving_atom": 85}, {"atoms": "Si2–O9", "group": "OH₂", "length_ang": 1.742, "bond_order": 0.52, "charge": -0.77, "hydrogen_bonds_accepted": 0, "angle_from_the_leaving_atom": 179}], "other_changing_bonds": [{"atoms": "O6–H21", "length_ang": 1.229, "bond_order": 0.39}, {"atoms": "O9–H21", "length_ang": 1.18, "bond_order": 0.43}]}, {"point": "the products' complex", "molecules": "SiH₄O₄ + Cl⁻ + 2 H₃O⁺ + H₂O", "energy_without_thermal_terms_by_ωB97M-V_kJ_per_mol": -50.0, "centre": "Si2", "centre's_charge": 1.97, "centre's_neighbours": [{"atoms": "Si2–Cl5", "group": "Cl, which leaves", "length_ang": 4.059, "bond_order": 0, "charge": -0.69, "hydrogen_bonds_accepted": 3}, {"atoms": "Si2–O1", "group": "OH", "length_ang": 1.62, "bond_order": 0.79, "charge": -0.9, "hydrogen_bonds_accepted": 0}, {"atoms": "Si2–O3", "group": "OH", "length_ang": 1.657, "bond_order": 0.69, "charge": -0.87, "hydrogen_bonds_accepted": 1}, {"atoms": "Si2–O4", "group": "OH", "length_ang": 1.652, "bond_order": 0.69, "charge": -0.87, "hydrogen_bonds_accepted": 1}, {"atoms": "Si2–O9", "group": "OH", "length_ang": 1.617, "bond_order": 0.79, "charge": -0.92, "hydrogen_bonds_accepted": 0}]}], "barrier": {"range_over_the_methods_kJ_per_mol": 7.7, "that_range_as_percent_of_ωB97M-V's_barrier": 12, "by_ωB97M-V_it_runs": "from the separate reactants to saddle 1", "its_parts_by_ωB97M-V_kJ_per_mol": {"energy_in_a_vacuum": -1.2, "the_continuum": -10.3, "zero_point_energy": 17.1, "thermal_enthalpy": -5.7}, "the_same_rise_by_the_structures'_B3LYP-D4_kJ_per_mol": 69.0}, "rates": [{"celsius": 25, "barrier_by_ωB97M-V_kJ_per_mol": 64.6, "log10_of_the_rate_per_second_with_1_mol_per_L_of_etchant": {"ωB97M-V": 1.5, "PBE0-D3(BJ)": 1.0, "r²SCAN-D4": 1.7, "LC-ωPBE-D3(BJ)": 0.3, "CCSD(T)": 0.5, "ωB97M-V in C-PCM": 0.4}, "log10_of_the_dilute_rate_constant_from_the_separate_reactants_by_ωB97M-V_L_per_mol_s": 1.5}, {"celsius": 80, "barrier_by_ωB97M-V_kJ_per_mol": 76.1, "log10_of_the_rate_per_second_with_1_mol_per_L_of_etchant": {"ωB97M-V": 1.6, "PBE0-D3(BJ)": 1.3, "r²SCAN-D4": 1.8, "LC-ωPBE-D3(BJ)": 0.7, "CCSD(T)": 0.8, "ωB97M-V in C-PCM": 0.7}}, {"celsius": 160, "barrier_by_ωB97M-V_kJ_per_mol": 92.6, "log10_of_the_rate_per_second_with_1_mol_per_L_of_etchant": {"ωB97M-V": 1.8, "PBE0-D3(BJ)": 1.5, "r²SCAN-D4": 1.9, "LC-ωPBE-D3(BJ)": 1.0, "CCSD(T)": 1.1, "ωB97M-V in C-PCM": 1.0}}], "net_reaction": {"about": "That bond's reaction with the neutral reagent, between separate molecules in the continuum with no explicit water, each at 1 mol/L but for water, which is pure. Against eight measured equilibria, ωB97M-V's net reactions are 28 kJ/mol (109%) too favourable for the four in which HF replaces a borate's OH, and 6 (47%) off on average for the rest.", "smiles": "O + O[Si](O)(O)Cl >> Cl + O[Si](O)(O)O", "free_energy_at_25_C_kJ_per_mol": {"ωB97M-V": -9.7, "PBE0-D3(BJ)": -4.7, "r²SCAN-D4": -9.4, "LC-ωPBE-D3(BJ)": -8.0, "CCSD(T)": -10.3, "ωB97M-V in C-PCM": -15.2}, "energy_without_thermal_terms_by_ωB97M-V_kJ_per_mol": 2.0}, "other_saddles_or_held_points": {"about": "These are the structures' own B3LYP-D4 energies, with no thermal terms, above the reactants' complex. None is on the paths above.", "list": [{"between": ["the products' complex", "an adduct"], "is_a_saddle": true, "energy_kJ_per_mol": 57.8, "changing_bonds_ang": ["O–H 1.05", "Si–Cl 2.46", "O–H 1.08", "O–H 1.45", "O–H 1.38"]}, {"between": ["the reactants' complex", "an adduct"], "is_a_saddle": true, "energy_kJ_per_mol": 68.2, "changing_bonds_ang": ["Si–O 2.20"]}]}, "starts_in_the_search": 10815, "series": ["Si–Cl, with OH or Cl on the centre, in which what changes is the number of Cl groups on the centre", "Si–Cl, with OH or OSiH₃ on the centre, in which what changes is the number of OSiH₃ groups on the centre", "Si(OH)₃–Cl with each etchant"], "structures_ang": {"the separate cluster": ["O -0.016 1.149 -1.121", "Si 0.020 0.012 0.037", "O 0.759 -1.314 -0.537", "O -1.501 -0.362 0.462", "Cl 1.051 0.726 1.688", "H 0.806 1.547 -1.448", "H 0.957 -2.062 0.048", "H -2.076 0.305 0.869"], "the reactants' complex": ["O -1.274 0.282 1.734", "Si 0.182 -0.409 1.995", "O 0.284 -1.776 1.154", "O 1.314 0.713 1.621", "Cl 0.362 -0.921 3.986", "O 0.985 -1.799 -1.449", "O -2.477 0.270 -0.768", "O -0.274 0.440 -2.039", "O 1.071 2.175 -0.743", "H -1.524 1.091 2.208", "H 0.556 -1.785 0.198", "H 2.250 0.549 1.820", "H 0.670 -2.588 -1.922", "H -1.188 0.350 -1.565", "H 1.945 -1.772 -1.600", "H -2.168 0.222 0.165", "H -2.959 -0.558 -0.927", "H 0.256 1.174 -1.539", "H 0.220 -0.425 -1.884", "H 0.585 3.001 -0.590", "H 1.183 1.765 0.144"], "saddle 1": ["O -2.904 0.843 -0.710", "Si -1.961 -0.172 0.153", "O -1.352 0.313 1.605", "O -0.980 -1.230 -0.662", "Cl -3.510 -1.497 0.789", "O 2.050 0.537 -1.814", "O 1.346 -0.216 2.148", "O 1.591 -1.358 -0.096", "O -0.352 1.297 -0.541", "H -2.427 1.569 -1.143", "H -1.856 0.057 2.394", "H -1.358 -2.101 -0.866", "H 1.936 -0.677 -0.761", "H 2.064 0.276 -2.750", "H 2.794 1.151 -1.702", "H 1.871 0.595 2.245", "H 0.412 0.082 2.053", "H 1.593 -0.891 0.839", "H 0.613 -1.428 -0.326", "H -0.013 1.838 0.191", "H 0.443 1.011 -1.045"], "intermediate 1": ["O -2.123 1.066 -1.224", "Si -1.742 0.073 0.033", "O -2.054 0.456 1.605", "O -0.837 -1.302 -0.285", "Cl -3.705 -1.122 -0.176", "O 1.632 0.830 -1.781", "O 1.653 0.069 1.929", "O 1.726 -1.335 -0.290", "O -0.174 1.044 0.207", "H -2.950 0.859 -1.684", "H -2.861 0.072 1.976", "H -1.334 -2.117 -0.453", "H 1.883 -0.589 -0.950", "H 1.332 0.737 -2.701", "H 2.364 1.469 -1.804", "H 2.393 0.640 2.194", "H 1.360 -0.379 2.740", "H 1.888 -0.911 0.612", "H 0.705 -1.446 -0.311", "H 0.428 0.785 0.959", "H 0.414 1.100 -0.597"], "saddle 2": ["O -2.269 0.717 0.004", "Si -1.625 -0.693 0.542", "O -2.195 -1.497 1.854", "O -0.547 -1.498 -0.450", "Cl -3.415 -1.877 -0.802", "O 0.753 2.157 0.771", "O 2.286 1.338 -1.292", "O 1.935 -1.150 -0.743", "O -0.387 0.143 1.438", "H -3.011 0.615 -0.611", "H -2.905 -2.130 1.667", "H -0.946 -2.087 -1.112", "H 0.915 -1.291 -0.602", "H 1.311 1.957 -0.029", "H 0.113 2.840 0.507", "H 1.970 1.563 -2.184", "H 3.214 1.628 -1.261", "H 2.106 -0.164 -0.970", "H 2.391 -1.351 0.096", "H 0.148 -0.350 2.080", "H 0.158 1.132 1.098"], "the products' complex": ["O 0.533 2.585 -2.539", "Si 0.437 1.298 -1.560", "O 1.040 1.616 -0.049", "O -1.100 0.764 -1.278", "Cl 1.411 -2.516 -0.567", "O -1.449 -1.606 -0.172", "O 1.228 -0.405 1.627", "O -1.232 -0.916 2.338", "O 1.233 0.111 -2.315", "H 0.164 3.442 -2.276", "H 1.832 2.174 0.032", "H -1.756 1.377 -0.904", "H -1.474 -1.393 0.822", "H -1.418 -0.710 -0.643", "H -0.546 -2.032 -0.341", "H 1.169 0.434 1.060", "H 0.300 -0.571 2.008", "H -1.768 -0.149 2.606", "H 1.401 -1.160 0.977", "H 1.364 -0.749 -1.851", "H -1.371 -1.594 3.023"]}, "run_times": ["search by a learned potential (OrbMol-v2) plus a model of solvation, 3 runs (13 to 21 atoms): 116 to 1,090 s each on 16 vCPUs (AMD EPYC, Intel Xeon).", "convergence of saddles, with the descents to their ends, by B3LYP-D4 in C-PCM water, in PySCF, 4 runs (21 atoms): 342 to 660 s each on 8 vCPUs (AMD EPYC).", "relaxation of the lowest candidates by B3LYP-D4 in C-PCM water, in PySCF, 4 runs (21 atoms): 100 to 312 s each on 8 vCPUs (AMD EPYC, Intel Xeon).", "vibrations by B3LYP-D4 in C-PCM water, in PySCF, 5 runs (21 atoms): 312 to 455 s each on 16 vCPUs (AMD EPYC, Intel Xeon).", "def2-TZVPD single points in PySCF, in four functionals in SMD water, and in ωB97M-V also in C-PCM and a vacuum, 12 runs (2 to 21 atoms): 9 to 599 s each on 4 vCPUs (AMD EPYC, Intel Xeon).", "search by a learned potential (OrbMol-v2) plus a model of solvation, 4 runs (2 to 9 atoms): 9 to 208 s each on 4 vCPUs (AMD EPYC, Intel Xeon).", "relaxation of the lowest candidates by B3LYP-D4 in C-PCM water, in PySCF, 5 runs (2 to 13 atoms): 16 to 107 s each on 4 vCPUs (AMD EPYC).", "vibrations by B3LYP-D4 in C-PCM water, in PySCF, 5 runs (2 to 13 atoms): 7 to 149 s each on 4 vCPUs (AMD EPYC, Intel Xeon)."]}